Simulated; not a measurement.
{"formula": "Y3ZnS2", "space_group": "Immm", "property": "orbital make-up of the electronic states", "method": {"name": "r²SCAN, with Löwdin's projections of the states", "program": "our DFT code", "known_error": "In our tests on 61 crystals, our DFT code and VASP agreed within 0.05 eV on a centre and 1 point on a share nine times in ten, but another choice of orbitals often changes a share by 10 to 60% of itself, and typically moves a centre by 0.1 eV, or by 0.3 for an early metal's d and 0.7 for a metal's p."}, "notes": ["Our DFT code projects the states on free atoms' orbitals, made orthogonal by Löwdin's method, and our own script averages over energy, so counts and shares are approximate.", "A shell's centre is the mean energy of the middle 80% of its filled states, over all its element's atoms, and its marks are the means around their 10% and 90% points. Its count includes its share of the bonds, so a formally empty shell has one too.", "In our tests against measurement (in arXiv:1505.05245 and arXiv:2007.11150), r²SCAN put the d states of Zn and Cd 1.6 to 3.2 eV too high.", "Energies are from the Fermi level, and states are counted down to −17 eV. A shell may have gaps between its marks, so its centre is a mean and needn't be a level. Weight in a distant band can pull a mark far out, and the centre too.", "Densities of states are of both spins, and are converged to about 5%, except beside narrow peaks and in dips. Those at the Fermi level are averaged over about 0.1 eV, so beside a steep edge they take in its tail.", "The rest of the states lies in shells that aren't named, such as most elements' outer s, or in no orbital, as between the atoms. Most metals' empty p shells aren't projected on, so their neighbours' counts and shares take in part of that weight.", "The d shell of Y is wide enough to take in part of the neighbours' states, so its weight in the filled states and at the Fermi level can be too high."], "structure": {"cell": {"a": 3.884, "b": 5.649, "c": 12.241}, "sites": [["Y", "2a", 0, 0, 0], ["Y", "4i", 0, 0, 0.3269], ["Zn", "2d", 0.5, 0, 0.5], ["S", "4j", 0.5, 0, 0.1661]], "relaxed_in": "r²SCAN", "starting_structure": "a calculated one from the Alexandria database"}, "values": {"filled_shells": {"Y 4d": {"electrons_per_atom": 2.3, "centre_eV": -2.46, "lower_mark_eV": null, "upper_mark_eV": -0.3}, "Zn 3d": {"electrons_per_atom": 9.9, "centre_eV": -7.14, "lower_mark_eV": -7.2, "upper_mark_eV": -7.1}, "S 3p": {"electrons_per_atom": 4.7, "centre_eV": -4.7, "lower_mark_eV": -5.7, "upper_mark_eV": -3.9}}, "states_at_the_fermi_level_per_eV_per_atom": 0.43, "mean_states_per_eV_per_atom_in_ranges_from_the_fermi_level": {"−1.5 to 0 eV": 0.56, "−0.3 to 0 eV": 0.62, "0 to 0.3 eV": 0.32, "0 to 1.5 eV": 0.36}, "shares_at_the_fermi_level_percent": {"Y 4d": 73, "S 3p": 5, "the rest": 22}, "states_at_the_fermi_level_per_eV_per_atom_of_its_element": {"Y 4d": 0.62, "Zn 3d": 0.013, "S 3p": 0.063}}, "ground_state": {"method": "r²SCAN", "program": "our DFT code", "energy_above_hull_meV_per_atom": 30, "magnetic_order": "none"}, "notes_on_the_results": {"notes": ["Part of Y 4d lies far down, among the s bands, which pull its lower mark down to −8.1 eV, so that isn't given as a value.", "Within 1.5 eV of the Fermi level the density of states, per eV and atom and averaged over about 0.1 eV, is highest (1.07) at −0.65 eV. It stays above half of that from −0.88 to −0.12 eV. Unaveraged, it is under 0.002, as in a gap or a very light band, from about −3.57 to −1.42 eV."]}, "run_times": {"this_property": ["Our DFT code, r²SCAN single point with density of states (6 atoms, 10×10×10 k-mesh, 18×18×18 k-mesh for the density of states): 16 s on 16 vCPUs (AMD EPYC)."]}}